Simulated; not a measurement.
{"formula": "Sc9Sn3C2", "space_group": "P-3m1", "property": "magnetic moments under pressure", "method": {"name": "r²SCAN, from cells of slightly less and more volume with the shape and atoms relaxed, at 0 K", "program": "dft", "known_error": "In our tests of r²SCAN on three strongly magnetic metals, the net moment's fall with pressure was within 12% of the measured one in two of them, but three times too small in YFe₂, and in 29 crystals whose d ln m/d ln V was 1 or more, another meta-GGA found no magnetic order in half, and typically differed by a factor of two in the rest."}, "notes": ["The values leave out spin–orbit coupling."], "caution": "The crystal's structure or ground state is in some doubt; see the notes after the results.", "structure": {"cell": {"a": 6.399, "c": 7.847}, "sites": [["Sc", "3e", 0.5, 0, 0], ["Sc", "6i", 0.1683, 0.8317, 0.3311], ["Sn", "1a", 0, 0, 0], ["Sn", "2d", "1/3", "2/3", 0.6646], ["C", "2d", "1/3", "2/3", 0.1663]], "relaxed_in": "r²SCAN", "starting_structure": "a calculated one from the Alexandria database"}, "values": {"log_moment_slope_with_log_volume": 0.97, "hydrostatic_bulk_modulus_GPa": 89.1}, "ground_state": {"method": "r²SCAN", "program": "dft", "energy_above_hull_meV_per_atom": 25, "magnetic_order": "ferromagnetic"}, "notes_on_the_results": {"notes": ["With 2% less and more volume (steps of 0.02 in ln V), and the shape and atoms relaxed, in the same magnetic order, the pressure changes by +1.86 and −1.71 GPa, which is a bulk modulus of 89.1 GPa. Each 1% of volume changes a by 0.33% and c by 0.33%.", "The integral of the spin density's size, which is 0.28 μB per atom, changes by −2.05% when squeezed and by +1.82% when stretched, so d ln m/d ln V is 0.97. The net moment changes by −0.059 and +0.050 μB per formula unit.", "The remaining notes are on the crystal's structure and ground state.", "DFT often gives a metal weak moments that the real one lacks, so this one's may not be real."]}, "run_times": {"this_property": ["r²SCAN relaxation in a fixed cell, 5 runs (14 atoms, 448 k-points, spin-polarised): from 37 s (1 step) to 73 s (4 steps) on 16 vCPUs (AMD EPYC), summing to 4.2 min."]}}